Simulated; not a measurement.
{"material": "amorphous SiO₂/largely crystalline HfO₂ with an oxide layer of 75% Y and 25% W", "family": "dipole layers between amorphous silica and largely crystalline hafnia", "design": {"dopant": "Y", "codopant": "W", "share": 25}, "added_cations_1e14_per_cm2": {"W": 1.81, "Y": 5.44}, "method": "Learned potentials made this structure. NEP89 quenched the two films, and PET-MAD relaxed them, and then, with every mass set to 25 u, melted the middle of the stack at 5000 K, held it at 3200 K for 4.5 ps, cooled it to 1400 K in 9 ps and then to 100 K, and relaxed it. r²SCAN at 500 eV (PAW, Γ point, dipole correction) then relaxed it for up to 12 steps, towards 0.12 eV/Å. Atoms tagged 0 stayed where the potentials put them, and those tagged 2 moved as one body. The undoped stacks' and crystalline oxides' values were calculated beforehand in the DFT code, with the same PAW files. A threshold shift is the vacuum step of a blank, which is the same stack with a layer of HfO₂, less this stack's.", "check_against_measurements": "This method missed its check: for six elements, differences between mean shifts were 0.32 V off, where 0.25 was allowed and predicting no change gives 0.44. That supports a large change's direction, and not its size. The other quantities are unchecked. No measured shift was compared for W. Measured with Y alone, in other stacks: −0.14 V for 0.1 nm of its oxide, and −0.22 V for 0.7 nm (Zheng et al., IEEE Transactions on Electron Devices, 2022).", "limits": "There is no silicon channel, gate metal or fixed charge, and the layer was put at the interface by hand. The potentials have no explicit long-range electrostatics. PET-MAD's energies favour large dipoles more than r²SCAN's do, so it probably exaggerates differences between layers. The slab's free faces can set its gap. The melt's height is fixed by an assumed volume for each oxide, which the added thickness mostly repeats.", "note": "This is one small glass. Its step scatters from glass to glass by 0.6 to 1.2 V, depending on the layer, so only the mean of many is a prediction. A state's shares are as the DFT code divides it among the atoms, and another division would give other shares.", "zero_of_the_shifts": "The blank only adds HfO₂ to HfO₂, which should shift nothing, yet its vacuum step lies 0.26 ± 0.05 V from that of the stack with no layer, for an unknown cause. So the zero of these shifts is unsure by about that much, and those from the blank were mostly more negative than the measured ones.", "threshold_shift_of_all_cells_V": {"mean": -0.401, "standard_error": 0.072, "cells": 128, "mean_from_the_stack_with_no_layer": -0.137}, "r2SCAN": {"vacuum_step_hafnia_less_silica_eV": -2.044, "slab_gap_eV": 3.377, "highest_filled_state_shares": {"Si": 0.03, "O": 0.96, "Hf": 0.0, "Y": 0.01, "W": 0.0}, "lowest_empty_state_shares": {"Si": 0.0, "O": 0.38, "Hf": 0.05, "Y": 0.03, "W": 0.54}, "threshold_shift_V": 0.112, "largest_force_left_eV_per_angstrom": 0.097, "dopants": {"W": {"effective_coordination_number": 4.33, "oxygen_bond_angstrom": 1.819, "share_of_its_oxygens_on_Si": 0.0, "share_of_its_oxygens_on_Hf": 0.44}, "Y": {"effective_coordination_number": 4.94, "oxygen_bond_angstrom": 2.242, "share_of_its_oxygens_on_Si": 0.43, "share_of_its_oxygens_on_Hf": 0.54}}, "Si_O_Si_bridges": 42, "oxygens_on_one_Si": 12, "O_O_bonds": 0}, "structure_from_the_learned_potentials": {"cell_angstrom": [10.5, 10.5, 30.0], "elements": "Si O O O O Si Si O O O Si O Si O O Si Si O Si Si O O O O O O O Si O O Si O O O O O O O Si O Si Si O O Si O Si O O O O Si O O O O Si O O O Si O O Si O O Si O O Si Si Si O Hf Hf O O O O O O O O Hf O Hf O O O O O Hf O Hf O Hf O O O O O Hf Hf O O Hf Hf O O O O O Hf Hf O O O O Hf Hf O O O O Hf Hf O O O O Hf Hf O O Hf Hf O Hf Hf O O O Hf O Y O Y O O O O O O Y W O O Y O O Y O W O O Y O", "tags": "00000101101101110010101010110010110000110110010101101101111000011010010022122212111111222121212112212111221211122211112212211211122222211221221111111111111111111111111", "positions_angstrom": [[2.89, 8.423, 6.007], [7.888, 6.806, 6.355], [8.286, 2.009, 7.333], [9.665, 8.575, 5.859], [4.387, 8.602, 5.431], [10.313, 4.271, 17.198], [6.776, 9.222, 8.888], [4.26, 3.565, 9.932], [9.343, 3.119, 16.595], [8.072, 8.752, 8.024], [0.584, 10.043, 12.353], [10.149, 4.59, 10.745], [1.938, 3.24, 7.074], [7.141, 10.415, 9.902], [8.341, 8.29, 13.011], [8.973, 5.591, 10.196], [1.843, 8.073, 8.548], [3.144, 2.26, 6.594], [9.67, 7.422, 12.366], [1.388, 6.0, 6.548], [6.0, 2.027, 10.82], [4.971, 0.527, 5.841], [2.142, 10.334, 12.055], [1.742, 9.541, 5.649], [7.544, 5.207, 10.806], [8.966, 5.626, 8.543], [9.425, 7.065, 10.806], [6.756, 7.945, 13.468], [0.643, 9.047, 8.007], [0.4, 2.81, 6.769], [9.947, 1.263, 10.382], [2.182, 4.626, 6.311], [4.35, 9.644, 10.658], [6.769, 8.808, 14.879], [7.006, 9.18, 5.596], [5.868, 2.868, 6.286], [1.496, 6.551, 8.08], [10.315, 5.756, 6.251], [2.838, 10.192, 10.597], [6.245, 8.038, 9.857], [8.16, 8.385, 6.43], [7.243, 1.014, 11.111], [6.686, 6.357, 13.659], [10.125, 0.452, 6.379], [8.85, 5.644, 6.92], [0.5, 2.146, 11.173], [0.329, 9.528, 6.469], [2.106, 8.819, 9.97], [4.987, 1.571, 8.345], [8.511, 1.912, 10.636], [0.3, 3.624, 13.273], [9.874, 1.693, 7.351], [10.133, 10.295, 11.035], [5.77, 8.635, 12.447], [2.157, 7.042, 5.571], [2.178, 3.835, 11.285], [5.105, 8.228, 11.011], [1.207, 4.179, 16.372], [0.372, 8.469, 12.627], [5.635, 9.435, 7.761], [4.702, 1.822, 6.752], [6.578, 3.609, 8.647], [3.113, 8.473, 7.624], [0.58, 3.678, 11.701], [4.669, 7.512, 16.951], [1.97, 3.516, 8.658], [2.718, 2.955, 10.011], [10.328, 1.296, 8.835], [8.047, 4.34, 6.455], [5.509, 2.658, 9.428], [7.188, 3.207, 7.177], [5.518, 9.542, 6.148], [3.44, 2.157, 22.741], [10.44, 0.687, 24.134], [8.549, 7.115, 18.603], [6.936, 2.157, 22.746], [5.185, 4.644, 24.511], [5.191, 7.086, 24.562], [5.126, 8.815, 20.949], [5.192, 9.894, 24.507], [3.455, 6.253, 19.112], [9.826, 6.199, 13.361], [8.747, 8.744, 20.925], [3.35, 4.721, 20.367], [3.041, 3.728, 18.605], [0.053, 4.796, 20.526], [10.437, 4.685, 22.554], [10.434, 7.408, 22.749], [10.445, 9.936, 22.55], [9.543, 0.703, 16.085], [1.692, 9.891, 24.505], [3.547, 10.158, 20.314], [3.437, 4.686, 22.555], [1.732, 7.442, 19.397], [10.438, 2.16, 22.748], [7.047, 4.017, 20.211], [0.117, 0.936, 18.409], [3.438, 7.406, 22.751], [8.686, 4.644, 24.509], [0.14, 3.75, 18.74], [6.942, 7.404, 22.743], [1.668, 2.124, 19.17], [6.304, 8.743, 16.908], [1.531, 8.721, 20.903], [1.692, 1.833, 24.557], [3.441, 0.687, 24.132], [0.131, 9.702, 16.87], [8.684, 7.089, 24.569], [7.117, 8.622, 18.8], [7.1, 2.803, 18.599], [8.846, 3.569, 20.919], [3.444, 9.931, 22.55], [6.938, 5.938, 24.138], [8.686, 3.274, 23.036], [1.678, 3.411, 20.843], [7.511, 5.753, 19.537], [7.154, 0.318, 17.205], [1.568, 0.717, 20.593], [6.937, 0.689, 24.137], [8.688, 8.524, 23.034], [1.744, 5.926, 20.843], [1.686, 4.641, 24.51], [8.692, 9.897, 24.502], [10.284, 6.455, 19.504], [8.598, 1.539, 17.885], [1.687, 8.522, 23.034], [5.457, 0.582, 19.904], [8.521, 0.592, 19.801], [5.138, 3.752, 20.805], [5.186, 1.838, 24.564], [5.187, 3.277, 23.036], [5.191, 8.522, 23.035], [1.682, 7.083, 24.563], [6.938, 9.934, 22.553], [10.433, 5.937, 24.139], [6.894, 9.774, 20.443], [3.284, 1.113, 18.767], [1.689, 3.275, 23.034], [3.435, 5.936, 24.141], [9.637, 8.556, 15.628], [8.686, 1.837, 24.563], [6.939, 4.682, 22.555], [10.296, 10.075, 20.344], [3.039, 8.969, 18.838], [8.828, 6.564, 15.185], [5.108, 3.428, 13.086], [5.245, 1.481, 17.882], [3.213, 8.364, 14.885], [7.427, 0.586, 12.635], [4.46, 6.784, 11.211], [2.759, 2.279, 14.544], [4.64, 10.039, 16.781], [2.806, 1.27, 10.027], [3.034, 5.455, 17.079], [4.258, 3.232, 14.62], [5.296, 2.546, 15.889], [3.894, 4.88, 15.164], [8.51, 10.251, 14.301], [1.903, 7.425, 17.176], [7.506, 7.104, 16.877], [0.548, 2.334, 14.865], [9.624, 5.732, 17.112], [3.24, 8.758, 16.54], [1.954, 10.172, 16.421], [10.303, 8.793, 18.663], [5.74, 5.194, 11.825], [0.055, 0.43, 13.615]]}, "structure_after_r2SCAN": {"cell_angstrom": [10.5, 10.5, 30.0], "elements": "Si O O O O Si Si O O O Si O Si O O Si Si O Si Si O O O O O O O Si O O Si O O O O O O O Si O Si Si O O Si O Si O O O O Si O O O O Si O O O Si O O Si O O Si O O Si Si Si O Hf Hf O O O O O O O O Hf O Hf O O O O O Hf O Hf O Hf O O O O O Hf Hf O O Hf Hf O O O O O Hf Hf O O O O Hf Hf O O O O Hf Hf O O O O Hf Hf O O Hf Hf O Hf Hf O O O Hf O Y O Y O O O O O O Y W O O Y O O Y O W O O Y O", "tags": "00000101101101110010101010110010110000110110010101101101111000011010010022122212111111222121212112212111221211122211112212211211122222211221221111111111111111111111111", "positions_angstrom": [[2.89, 8.423, 6.007], [7.888, 6.806, 6.355], [8.286, 2.009, 7.333], [9.665, 8.575, 5.859], [4.387, 8.602, 5.431], [10.082, 4.096, 17.091], [6.776, 9.222, 8.888], [4.252, 3.568, 9.938], [9.139, 2.939, 16.472], [8.072, 8.752, 8.024], [0.526, 9.98, 12.312], [10.1, 4.53, 10.727], [1.938, 3.24, 7.074], [7.133, 10.44, 9.865], [8.223, 8.199, 12.921], [8.936, 5.552, 10.182], [1.843, 8.073, 8.548], [3.144, 2.26, 6.594], [9.595, 7.367, 12.329], [1.388, 6.0, 6.548], [5.993, 2.042, 10.81], [4.971, 0.527, 5.841], [2.088, 10.298, 12.052], [1.742, 9.541, 5.649], [7.498, 5.189, 10.789], [8.966, 5.626, 8.543], [9.402, 7.024, 10.768], [6.642, 7.849, 13.386], [0.643, 9.047, 8.007], [0.4, 2.81, 6.769], [9.933, 1.24, 10.374], [2.182, 4.626, 6.311], [4.319, 9.648, 10.621], [6.639, 8.695, 14.801], [7.006, 9.18, 5.596], [5.868, 2.868, 6.286], [1.496, 6.551, 8.08], [10.315, 5.756, 6.251], [2.804, 10.187, 10.595], [6.245, 8.046, 9.86], [8.16, 8.385, 6.43], [7.218, 1.01, 11.09], [6.576, 6.263, 13.574], [10.125, 0.452, 6.379], [8.85, 5.644, 6.92], [0.488, 2.098, 11.191], [0.329, 9.528, 6.469], [2.08, 8.812, 9.975], [4.987, 1.571, 8.345], [8.507, 1.898, 10.664], [0.242, 3.578, 13.262], [9.874, 1.693, 7.351], [10.104, 10.252, 10.983], [5.642, 8.574, 12.412], [2.157, 7.042, 5.571], [2.14, 3.824, 11.28], [5.038, 8.207, 10.942], [0.992, 4.041, 16.288], [0.292, 8.414, 12.604], [5.635, 9.435, 7.761], [4.702, 1.822, 6.752], [6.578, 3.609, 8.647], [3.113, 8.473, 7.624], [0.542, 3.641, 11.692], [4.444, 7.377, 16.838], [1.97, 3.516, 8.658], [2.702, 2.951, 10.012], [10.328, 1.296, 8.835], [8.047, 4.34, 6.455], [5.503, 2.66, 9.414], [7.188, 3.207, 7.177], [5.518, 9.542, 6.148], [3.204, 2.005, 22.619], [10.203, 0.534, 24.012], [8.318, 6.942, 18.48], [6.7, 2.004, 22.623], [4.949, 4.492, 24.388], [4.955, 6.933, 24.439], [4.9, 8.656, 20.827], [4.956, 9.741, 24.385], [3.214, 6.118, 18.989], [9.737, 6.132, 13.308], [8.524, 8.59, 20.812], [3.117, 4.578, 20.237], [2.802, 3.595, 18.481], [-0.18, 4.626, 20.407], [10.201, 4.532, 22.431], [10.198, 7.255, 22.626], [10.209, 9.783, 22.427], [9.368, 0.517, 16.032], [1.456, 9.738, 24.382], [3.33, 10.008, 20.189], [3.201, 4.533, 22.433], [1.48, 7.295, 19.284], [10.202, 2.007, 22.625], [6.814, 3.856, 20.091], [-0.086, 0.757, 18.338], [3.202, 7.253, 22.629], [8.45, 4.492, 24.387], [-0.1, 3.567, 18.628], [6.706, 7.251, 22.62], [1.456, 1.956, 19.066], [6.095, 8.592, 16.799], [1.3, 8.564, 20.79], [1.456, 1.68, 24.435], [3.204, 0.534, 24.01], [-0.045, 9.515, 16.781], [8.448, 6.936, 24.446], [6.893, 8.445, 18.688], [6.89, 2.642, 18.486], [8.608, 3.415, 20.801], [3.208, 9.778, 22.428], [6.702, 5.785, 24.016], [8.45, 3.122, 22.914], [1.452, 3.259, 20.726], [7.264, 5.584, 19.394], [6.955, 0.149, 17.112], [1.365, 0.57, 20.502], [6.701, 0.536, 24.014], [8.451, 8.372, 22.911], [1.504, 5.77, 20.714], [1.449, 4.488, 24.387], [8.456, 9.744, 24.379], [10.044, 6.273, 19.382], [8.393, 1.369, 17.781], [1.451, 8.369, 22.911], [5.252, 0.413, 19.773], [8.295, 0.422, 19.692], [4.902, 3.595, 20.68], [4.95, 1.685, 24.441], [4.951, 3.124, 22.914], [4.955, 8.37, 22.912], [1.446, 6.93, 24.441], [6.702, 9.781, 22.43], [10.197, 5.784, 24.017], [6.671, 9.601, 20.321], [3.085, 0.98, 18.667], [1.453, 3.122, 22.911], [3.199, 5.783, 24.018], [9.466, 8.382, 15.54], [8.45, 1.684, 24.441], [6.703, 4.529, 22.432], [10.077, 9.926, 20.234], [2.806, 8.826, 18.726], [8.621, 6.391, 15.065], [4.982, 3.397, 12.996], [5.051, 1.327, 17.757], [3.02, 8.253, 14.762], [7.338, 0.542, 12.605], [4.38, 6.762, 11.082], [2.65, 2.183, 14.46], [4.44, 9.902, 16.668], [2.789, 1.27, 10.038], [2.78, 5.331, 16.965], [4.165, 3.115, 14.534], [5.217, 2.354, 15.747], [3.814, 4.733, 15.174], [8.38, 10.133, 14.235], [1.661, 7.324, 17.049], [7.293, 6.961, 16.753], [0.444, 2.201, 14.783], [9.373, 5.545, 17.014], [3.034, 8.63, 16.421], [1.759, 10.055, 16.31], [10.095, 8.622, 18.577], [5.629, 5.139, 11.688], [-0.059, 0.342, 13.567]]}, "run_times": ["melt and quench of 2 cells with the learned potential PET-MAD, 64 runs (167 atoms): 2,083 to 6,681 s each on 4 vCPUs (AMD EPYC, Intel Xeon).", "r²SCAN relaxation, 128 runs (167 atoms): 107 to 625 s each on 16 vCPUs (AMD EPYC, Intel Xeon).", "HSE06 single point, 4 runs (167 atoms): 434 to 575 s each on 16 vCPUs (AMD EPYC)."]}